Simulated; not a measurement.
{"formula": "La2Rh2Cu", "space_group": "C2/c", "property": "relaxed structure and formation energy", "method": {"name": "r²SCAN", "program": "dft", "known_error": "On alloys and other crystals with few anions or none in our tests, it missed measured formation enthalpies by 0.05 eV per atom and volumes by 1.5% on average. Its competing phases and elements may have used any of our builds. Put on one zero, their energies agreed within 0.13 meV per atom in nine of ten, but about one magnetic run in fifty ended in another state."}, "notes": ["A learned potential took the relaxation's first steps, and DFT finished it. No distortion of lower symmetry was looked for, except any that an order of spins or orbitals brings, so the crystal may be unstable against one.", "The hull is built from a list of measured and predicted phases of these elements, in the same method. Most of those were relaxed by a learned potential and then loosely by DFT, which in a few left the potential's cell as it was.", "In our tests the cohesive energies of 22 transition metals missed by 0.4 eV per atom on average, and a compound carries its elements' errors in proportion.", "The states at the Fermi level are averaged over about 0.1 eV.", "The formation energy is relative to double hcp La, fcc Rh and fcc Cu.", "Our list of phases has no other structure of this formula, so none was compared."], "values": {"formation_energy_eV_per_atom": -0.597, "energy_above_hull_meV_per_atom": 64, "cohesive_energy_eV_per_atom": 5.12, "band_gap_eV": 0.0, "states_at_fermi_level_per_eV_per_atom": 0.59, "unenhanced_sommerfeld_coefficient_mJ_per_K2_per_mol_of_atoms": 1.38, "density_g_per_cm3": 8.54, "volume_Å3_per_atom": 21.28, "magnetic_order": "none", "dimensions_of_bonding": 3, "is_polar": false, "nearest_neighbours_Å": {"Rh–Cu": 2.59, "La–Rh": 2.86}, "neighbours": {"La": "6 Rh at 2.86 to 3.36 Å, 4 Cu at 3.28 to 3.39 Å and 5 La at 3.51 to 3.81 Å", "Rh": "2 Cu at 2.59 and 2.67 Å, 2 Rh at 2.81 and 2.94 Å and 6 La at 2.86 to 3.36 Å", "Cu": "4 Rh (2 at 2.59 and 2 at 2.67 Å) and 8 La at 3.28 to 3.39 Å [distorted icosahedron]"}, "lowest_mixture_of_other_formulas": [{"formula": "LaRh", "space_group": "P6_3/mmc", "share_of_atoms": 0.7, "formation_energy_eV_per_atom": -0.812, "structure_is_from": "Alexandria"}, {"formula": "LaRhCu4", "space_group": "Cmmm", "share_of_atoms": 0.3, "formation_energy_eV_per_atom": -0.31, "structure_is_by_analogy": true}], "energy_above_that_mixture_meV_per_atom": 64}, "structure": {"cell": {"a": 10.04, "b": 5.451, "c": 8.152, "beta": 107.43}, "sites": [["La", "8f", 0.1471, 0.1503, 0.1502], ["Rh", "8f", 0.1293, 0.3608, 0.519], ["Cu", "4e", 0, 0.6414, 0.25]], "relaxed_in": "r²SCAN", "before_relaxation": {"source": "a calculated one from the Alexandria database", "space_group": "C2/c", "cell": {"a": 10.168, "b": 5.493, "c": 8.119, "beta": 106.84}, "sites": [["La", "8f", 0.1467, 0.149, 0.1504], ["Rh", "8f", 0.1301, 0.3624, 0.5162], ["Cu", "4e", 0, 0.6482, 0.25]]}}, "notes_on_the_results": {"notes": ["No lower state came from starting with parallel or opposed spins."]}, "run_times": {"relaxation_and_ground_state": ["The learned potential PET-MAD, first guess at the structure, which DFT may not use (10 atoms): 10 s on 4 vCPUs (AMD EPYC).", "r²SCAN single point, 2 runs (10 atoms): 22 s (192 k-points, light settings) and 24 s (64 k-points, spin-polarised) on 4 vCPUs (Intel Xeon).", "r²SCAN single point, 9 runs: from 10 s (10 atoms, 192 k-points, spin-polarised, light settings) to 33 s (20 atoms, 96 k-points, spin-polarised, light settings) on 16 vCPUs, summing to 2.6 min.", "r²SCAN relaxation (10 atoms, 192 k-points, 6 steps): 26 s on 16 vCPUs (Intel Xeon).", "r²SCAN single point with band energies (10 atoms, 200 k-points, bands at 297 k-points): 33 s on 16 vCPUs (Intel Xeon).", "Together these used 62 vCPU-minutes."]}}